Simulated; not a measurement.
{"formula": "AuAlS2", "space_group": "Ibam", "property": "refractive index and optical absorption", "method": {"name": "r²SCAN+rVV10 by independent particles, moved to HSE06's gap, without excitons, local fields, phonons or spin–orbit coupling", "program": "dft", "known_error": "In our tests on 54 crystals with direct gaps over 1.2 eV, it missed the refractive index measured below the gap by 3% on average, while Abbe numbers were about a quarter too high, and absorption near the edge was often only half the measured."}, "notes": ["Local fields would lower the index and the absorption most for light polarised perpendicular to its layers. In our tests on four layered semiconductors, that index less the one within the layers was 0.2 to 0.6 too high, so a large birefringence may be half the real one, and a small one many times too small or of the wrong sign. If p, d or f levels of Au form a band edge, spin–orbit coupling mixes them, which can shrink the spread between polarisations.", "The onsets share the error of HSE06's gap. In our tests on 150 semiconductors to which it gave 1 to 4 eV, HSE06 missed the measured gap by 0.3 eV on average, and was up to about 1 eV too narrow in ionic ones.", "Coordinates of k are in the reciprocal axes of the conventional cell.", "The remaining notes are on the crystal's structure and ground state.", "The gap in r²SCAN+rVV10 is typically 20 to 30% too narrow, by our tests.", "With spin–orbit coupling a gap in r²SCAN+rVV10 is usually too narrow, so it needn't be nearer the real one than the gap without."], "caution": "Some of these results are doubtful; see the notes after them.", "values": {"refractive_index_at_long_wavelengths": 2.51, "electronic_permittivity": 6.32, "refractive_index_at_589_nm": 2.72, "refractive_index_at_589_nm_by_polarisation": {"along a": 2.69, "along b": 2.45, "along c": 3.0}, "birefringence_at_long_wavelengths": 0.306, "birefringence_at_589_nm": 0.545, "abbe_number": null, "onset_of_direct_absorption_at_1_per_μm_eV": 2.48, "onset_above_band_gap_eV": 0.44, "onset_of_direct_absorption_at_10_per_μm_eV": 2.78, "direct_absorption_at_589_nm_per_μm": 0, "efficiency_of_an_ideal_solar_cell_0.5_μm_thick_by_direct_absorption_percent": 10.1}, "structure": {"cell": {"a": 6.362, "b": 8.949, "c": 5.991}, "sites": [["Au", "4c", 0, 0, 0], ["Al", "4b", 0.5, 0, 0.25], ["S", "8j", 0.1879, 0.362, 0]], "relaxed_in": "r²SCAN+rVV10", "starting_structure": "a calculated one from the Alexandria database"}, "ground_state": {"method": "r²SCAN+rVV10", "program": "dft", "energy_above_hull_meV_per_atom": 47, "magnetic_order": "none"}, "notes_on_the_results": {"notes": ["Every transition is moved up by 0.43 eV, which makes the least direct gap 2.44 eV, as in HSE06. The band gap in HSE06 is 2.04 eV, and without phonons nothing is absorbed between the two.", "The transition across r²SCAN+rVV10's least direct gap, at the zone-boundary point k = (0, 1, 0), is allowed: its Kane energy 2|p|²/m is 3.08 eV, as a mean over polarisations (0.00 along a, 0.00 along b and 9.2 along c).", "Some polarisation reaches 1 per μm at 2.45 eV, and at 2.80 eV all of them do, a spread of 0.35 eV. By axis, it is first reached at 2.80 eV along a, 2.63 eV along b and 2.45 eV along c.", "Up to 9 eV, the mean ε₂, smoothed by 0.1 eV, has peaks of 3.6 at 3.8 eV and 8.6 at 6.5 eV.", "The mean index rises by 0.2915 from 656 to 486 nm, for an Abbe number of 5.9, which doesn't count, since the crystal absorbs at or near those wavelengths.", "Sunlight (AM1.5G) offers 13.7 mA/cm² above the band gap of 2.04 eV, of which a film 500 nm thick on a mirror, with no reflection at its front, absorbs 6.4 by direct transitions. With only the radiative loss of a perfect absorber with that gap, a film's efficiency would be 10.1%. With so indirect a gap a real film also absorbs with a phonon's help, as silicon does, and could be far more efficient.", "Spin–orbit coupling, which is left out, narrows the least direct gap by 0.25 eV, and may move the onsets by as much.", "The remaining notes are on the crystal's structure and ground state.", "The crystal lies 47 meV per atom above another structure of this formula, one from OQMD in space group R-3m."]}, "run_times": {"this_property": ["HSE06 single point with band energies (8 atoms, 4×4×4 k-mesh, bands at 1 k-point): 11 s on 16 vCPUs (AMD EPYC).", "r²SCAN+rVV10 single point with independent-particle optics (8 atoms, 5×5×5 k-mesh, 67 bands, k·p interpolation between the k-points): 30 s on 4 vCPUs (AMD EPYC).", "r²SCAN+rVV10 single point with independent-particle optics (8 atoms, 5×5×5 k-mesh, 1 k-point for the optics, 14 empty bands): 16 s on 4 vCPUs (AMD EPYC).", "Together these used 6.0 vCPU-minutes."]}}